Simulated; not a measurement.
{"step": "Si–F + H₂O → Si–OH + HF", "site": "a dangling bond on Si, backed by three O", "place": "3.1 Å into the amorphous SiO₂ from interface 1, Si(001) under SiO₂", "stack": "SiO₂ on Si(001)", "series": ["water at one passivated site (at H139, a dangling bond on Si, backed by three O) in a stack of SiO₂ on Si(001), by the passivant", "the step X–F + H₂O → X–OH + HF (X is the site's own atom), at the dangling bonds in a stack of SiO₂ on Si(001)"], "model": "The clean cell has 258 atoms and is 12.2 × 12.2 Å in the plane. It repeats 18 Å of Si and 12 Å of amorphous SiO₂, with no vacuum. In the plane the Si has r²SCAN's lattice constant (a = 5.444 Å). The film is one small, fully bonded network of about 2.3 g/cm³, which stands in for the glass. The channel's atoms with one, two and three bonds to O number 2, 6 and 2 at interface 1, and 4, 5 and 2 at interface 2. The cell is one of 48 networks that were annealed by switching bonds under a model of springs, with six H atoms on chosen sorts of site. The learned potential PET-MAD relaxed the lowest, and r²SCAN chose among eight for a low energy, a clean gap, a small field in the channel and a usual density. The cell was aged until 47 anneals and pushes with PET-MAD proposed nothing that r²SCAN put 0.01 eV lower. r²SCAN then relaxed its atoms and its period. A real interface has many local structures, and this is only one.", "method": "Plane-wave PAW DFT in our DFT code, with waves that fade out about a cutoff of 510 eV and end at 561, the one k-point (¼, ¼, ¼) and 0.01 eV of Gaussian smearing. A model of springs sketched routes for this step, with its possible partners and the sides from which they meet. A learned potential followed those, and proposed 3 routes. The meta-GGA r²SCAN took a single point at each one's top, and relaxed the ends of each, with all atoms free in a fixed lattice. It ran a climbing-image nudged elastic band of five inner images on 2 of them, and the one with about the lowest top is given, with a preference for the named bonds and for low ends. That path dipped under an end, so it was run again from the dip. The screened hybrid HSE06 then relaxed that route's ends and band again. The values in the double range-separated hybrid HISS are single points on HSE06's structures. The values in r²SCAN+rVV10 and the GGA RPBE are single points on r²SCAN's structures. The periodic images of each stage's fitted dipole are removed by this study's own model of layered dielectrics. Every functional's start, top and end were solved with a search for lower electronic states. This is one step at one site of one model, and another mechanism can be lower. The energies have no vibrations, tunnelling or temperature.", "known_errors": "Against 10 measured activation energies of H₂'s reaction with dangling bonds and of the H's loss, with zero-point terms, HSE06 was 0.35 eV off on average (16% of their size). That missed our marks, but beat predicting no change between like cases. The others' mean misses were: HISS 0.36 eV (17%), r²SCAN 0.39 eV (18%). At the Si and Ge of a channel, its barriers counted from H₂ in the gas were on average 0.33 eV too low (21%), and its energies to free an H atom 0.48 eV too high (18%). Some of the measured barriers count from H₂ dissolved in the oxide, which could move that first error by 0.1 eV (6%) either way. Those are all in Si, SiGe, SiC or SiO₂, and no other material's, passivant's or step's energy was checked. In 162 cases drawn at random, a wider search from another seed found a top over 0.1 eV lower in r²SCAN for 11, by up to 1.05 eV (65% of its barrier). In 124 cases, VASP's r²SCAN barrier on the same structures differed by 0.01 eV on average (0.9%). A site alone was relaxed once from the clean stack's structure, with no search for lower forms. ", "conventions": "The reaction energy is the end's less the start's. Each is this route's own local minimum, with the reactants or the products side by side, and their lowest form can lie well under it. Atoms keep their numbers in the clean stack, but for added ones and the site's own H, which follow those, and z runs across the layers. Each near atom is given in one periodic image, so a bond may cross the cell's edge. An IAO charge is an atom's charge in our DFT code's intrinsic atomic orbitals.", "bonds_in_HSE06": {"broken": ["Si138–F259", "O260–H262"], "formed": ["Si138–O260", "F259–H262"]}, "barrier_eV": {"HSE06": 1.48, "HISS": 1.52, "r²SCAN": 1.46, "r²SCAN+rVV10": 1.45, "RPBE": 1.57}, "reverse_barrier_eV": {"HSE06": 1.09, "HISS": 1.11, "r²SCAN": 1.04, "r²SCAN+rVV10": 1.03, "RPBE": 1.2}, "reaction_energy_eV": {"HSE06": 0.39, "HISS": 0.41, "r²SCAN": 0.42, "r²SCAN+rVV10": 0.42, "RPBE": 0.37}, "eV over the neutral passivated site alone and H₂O in the gas": {"start": {"HSE06": -0.16, "HISS": -0.21, "r²SCAN": -0.36, "r²SCAN+rVV10": -0.55, "RPBE": 0.22}, "top": {"HSE06": 1.32, "HISS": 1.31, "r²SCAN": 1.1, "r²SCAN+rVV10": 0.9, "RPBE": 1.8}, "end": {"HSE06": 0.23, "HISS": 0.2, "r²SCAN": 0.06, "r²SCAN+rVV10": -0.13, "RPBE": 0.6}}, "agreement_of_the_functionals": {"spread_of_the_barrier": "0.12 eV, or 8% of HSE06's barrier", "all_give_the_reaction_energy_one_sign": true}, "paths": {"HSE06": {"distance_along_it_angstrom": [0.0, 1.06, 3.18, 5.57, 8.06, 9.64, 11.61], "uncorrected_energy_eV": [0.0, 0.09, 0.17, 0.42, 1.47, 0.74, 0.38], "lengths_angstrom": {"Si138–F259": [1.57, 1.57, 1.57, 1.61, 1.98, 3.18, 3.76], "Si138–O260": [3.38, 3.24, 2.97, 1.98, 1.73, 1.65, 1.64], "F259–H262": [3.6, 3.85, 2.74, 2.33, 1.16, 0.97, 0.95], "O260–H262": [0.97, 0.96, 0.97, 0.98, 1.18, 1.44, 1.52]}}, "r²SCAN": {"distance_along_it_angstrom": [0.0, 1.68, 3.5, 5.86, 8.1, 9.82, 11.76], "uncorrected_energy_eV": [0.0, 0.16, 0.23, 0.48, 1.46, 0.78, 0.42], "lengths_angstrom": {"Si138–F259": [1.57, 1.57, 1.57, 1.63, 2.0, 3.22, 3.76], "Si138–O260": [3.38, 3.0, 2.57, 1.92, 1.73, 1.65, 1.64], "F259–H262": [3.62, 3.55, 2.77, 2.27, 1.17, 0.97, 0.96], "O260–H262": [0.97, 0.96, 0.96, 0.99, 1.19, 1.44, 1.52]}}}, "hydrogen's_vibrations_in_r²SCAN": {"moving_atoms_with_all_others_held": ["H262"], "harmonic_modes_per_cm": {"start": [568, 1235, 3544], "top": ["307i", 1087, 1893], "end": [766, 926, 3184]}, "zero_point_energy_to_add_eV": {"barrier": {"H": -0.147, "D": -0.104}, "reverse_barrier": {"H": -0.118, "D": -0.083}, "reaction_energy": {"H": -0.029, "D": -0.021}}}, "rates": {"about": "Estimates as (kT/h) exp(−barrier/kT), with any zero-point term above, and with no entropy or tunnelling. They are for atoms that already lie as at that end, so the supply of a reactant isn't in them. A barrier under 0.15 eV has none, nor has a path with no top between its ends, or an end that is held or that lies over a dip. The isotope ratio is from the harmonic partition functions of the modes above. An error of 0.1 eV is a factor of 18 at 125 °C, and of 6 at 400 °C.", "forward at 125 °C": {"log10_per_second": {"HSE06": -4.0, "HISS": -4.5, "r²SCAN": -3.7, "r²SCAN+rVV10": -3.6, "RPBE": -5.1}, "spread_in_decades": 1.5, "rate_over_that_with_D_for_every_moving_H": 3.9}, "forward at 400 °C": {"log10_per_second": {"HSE06": 3.2, "HISS": 2.9, "r²SCAN": 3.3, "r²SCAN+rVV10": 3.4, "RPBE": 2.5}, "spread_in_decades": 0.9, "rate_over_that_with_D_for_every_moving_H": 2.4}, "reverse at 125 °C": {"log10_per_second": {"HSE06": 0.6, "HISS": 0.4, "r²SCAN": 1.2, "r²SCAN+rVV10": 1.4, "RPBE": -0.8}, "spread_in_decades": 2.2, "rate_over_that_with_D_for_every_moving_H": 3.0}, "reverse at 400 °C": {"log10_per_second": {"HSE06": 5.9, "HISS": 5.7, "r²SCAN": 6.2, "r²SCAN+rVV10": 6.3, "RPBE": 5.0}, "spread_in_decades": 1.3, "rate_over_that_with_D_for_every_moving_H": 2.1}}, "electrons_in_HSE06": {"gap of Si, eV": 1.13, "start": {"iao_charges": {"F259": -0.53, "O260": -0.76, "H261": 0.4, "H262": 0.39, "Si138": 1.9}}, "top": {"iao_charges": {"F259": -0.53, "O260": -0.74, "H261": 0.45, "H262": 0.44, "Si138": 1.82}}, "end": {"iao_charges": {"F259": -0.53, "O260": -0.81, "H261": 0.42, "H262": 0.45, "Si138": 1.84}}}, "ends_in_HSE06": {"start": [{"atom": "F259", "bonds_angstrom": {"Si138": 1.566}}, {"atom": "O260", "bonds_angstrom": {"H261": 0.96, "H262": 0.966}, "bond_angles_degrees": [105.3]}, {"atom": "H261", "bonds_angstrom": {"O260": 0.96}}, {"atom": "H262", "bonds_angstrom": {"O260": 0.966}}, {"atom": "Si138", "bonds_angstrom": {"F259": 1.566, "O241": 1.597, "O177": 1.616, "O176": 1.62}, "bond_angles_degrees": [107.4, 108.2, 108.7, 109.2, 110.7, 112.4]}], "end": [{"atom": "F259", "bonds_angstrom": {"H262": 0.952}}, {"atom": "O260", "bonds_angstrom": {"H261": 0.963, "Si138": 1.636}, "bond_angles_degrees": [114.7]}, {"atom": "H261", "bonds_angstrom": {"O260": 0.963}}, {"atom": "H262", "bonds_angstrom": {"F259": 0.952}}, {"atom": "Si138", "bonds_angstrom": {"O177": 1.601, "O241": 1.602, "O176": 1.625, "O260": 1.636}, "bond_angles_degrees": [104.2, 108.6, 110.1, 110.8, 111.1, 111.7]}]}, "near_atoms_in_HSE06_angstrom": {"start": {"H262": [-1.27, -0.53, 3.17], "F259": [0.16, 0.75, 0.13], "O260": [-0.34, -0.41, 2.93], "H261": [-0.15, 0.52, 3.06], "Si138": [1.58, 1.16, 0.64], "H141": [-0.07, -1.6, 1.85], "O140": [-0.04, -2.44, 1.34], "O241": [2.31, -0.13, 1.25], "O176": [2.4, 1.8, -0.6], "O182": [0.38, 0.58, -3.13], "O177": [1.38, 2.25, 1.82], "O183": [1.12, -1.84, -2.3], "O256": [-0.7, 2.7, -2.25], "Si165": [-1.35, -3.35, 1.25], "Si167": [3.29, -1.03, 2.15], "O247": [-1.19, 3.9, 0.01], "O197": [-2.79, -2.41, -2.04], "O243": [-2.69, -2.53, 1.67], "O225": [-1.56, -3.92, -0.23], "Si166": [-0.38, 4.02, -1.39], "Si148": [2.66, 3.3, -1.23], "O207": [1.23, 4.1, -1.18], "O213": [-3.56, 2.79, 0.71], "Si157": [2.36, 3.07, 2.81], "O249": [-0.29, 1.83, 4.57], "O223": [-2.89, -1.06, 3.82], "Si151": [-2.61, 4.11, 0.75], "Si152": [-3.72, -2.02, 2.78], "O258": [2.26, 2.4, 4.29], "O246": [-2.85, 2.18, 4.09], "Si168": [-1.77, 1.94, 5.25], "Si147": [1.11, 2.06, 5.38], "Si154": [-2.98, -0.86, 5.45], "O224": [-2.21, 0.51, 5.9]}, "top, those over 0.1 Å from the start": {"H262": [0.0, 0.0, 0.0], "F259": [1.0, -0.4, -0.42], "O260": [-0.26, 0.98, 0.61], "H261": [-0.77, 1.0, 1.42], "Si138": [1.46, 1.16, 0.72], "H141": [0.4, -2.22, 0.67], "O140": [-0.31, -2.16, 1.32], "O241": [2.27, 0.1, 1.62], "O176": [2.2, 1.8, -0.59], "O177": [1.37, 2.43, 1.76], "O183": [1.08, -2.0, -2.45], "Si167": [3.27, -0.93, 2.3], "O243": [-2.83, -2.63, 1.67]}, "end, those over 0.1 Å from the start": {"H262": [-0.77, -0.11, -0.41], "F259": [-1.21, -0.9, -0.7], "O260": [-0.02, 0.99, 0.33], "H261": [-0.59, 1.76, 0.46], "Si138": [1.55, 1.22, 0.74], "H141": [-0.14, -1.68, 0.84], "O140": [-0.2, -2.37, 1.5], "O241": [2.14, -0.16, 1.29], "O177": [1.49, 2.32, 1.9], "Si165": [-1.47, -3.33, 1.29], "O197": [-2.93, -2.48, -2.07], "O243": [-2.86, -2.6, 1.66], "Si157": [2.46, 3.11, 2.91], "O258": [2.34, 2.41, 4.37]}}, "other_routes_in_r²SCAN": ["Its top lies 0.05 eV under the given one's, and in it Si138–O260 doesn't change as named."], "run_times": ["r²SCAN relaxation in our DFT code (258 atoms): 66 s on 16 vCPUs (AMD EPYC).", "r²SCAN single point with a search for lower states in our DFT code, 5 runs (258 to 261 atoms): 119 to 447 s each on 16 vCPUs (AMD EPYC, Intel Xeon).", "sketches of the reaction's routes from a model of springs: 5 s on 2 vCPUs (AMD EPYC).", "searches for saddles and their ends with a learned potential, and not DFT (261 atoms): 161 s on one shared H100.", "r²SCAN single point in our DFT code, 3 runs (261 atoms): 38 to 100 s each on 16 vCPUs (AMD EPYC, Intel Xeon).", "r²SCAN relaxation of a reaction's end in our DFT code, 9 runs (258 to 261 atoms): 85 to 505 s each on 16 vCPUs (AMD EPYC, Intel Xeon, Intel Xeon 6975P-C).", "r²SCAN elastic band in our DFT code, 3 runs (261 atoms): 2,498 to 2,966 s each on 16 vCPUs (Intel Xeon).", "HSE06 relaxation in our DFT code (258 atoms): 20 s on one H100.", "HSE06 single point with a search for lower states in our DFT code (258 atoms): 34 s on one H200.", "HSE06 relaxation of a reaction's end in our DFT code, 3 runs (258 to 261 atoms): 284 to 537 s each on 16 vCPUs (AMD EPYC).", "HSE06 elastic band in our DFT code (261 atoms): 2,690 s on 32 vCPUs (AMD EPYC).", "HSE06 single point with a search for lower states in our DFT code, 4 runs (258 to 261 atoms): 553 to 1,149 s each on 32 vCPUs (AMD EPYC, Intel Xeon).", "HISS single point with a search for lower states in our DFT code, 4 runs (258 to 261 atoms): 551 to 693 s each on 32 vCPUs (AMD EPYC).", "HISS single point with a search for lower states in our DFT code (258 atoms): 60 s on one H200.", "RPBE single point with a search for lower states in our DFT code, 5 runs (258 to 261 atoms): 65 to 253 s each on 16 vCPUs (AMD EPYC, Intel Xeon).", "r²SCAN+rVV10 single point with a search for lower states in our DFT code, 5 runs (258 to 261 atoms): 100 to 262 s each on 16 vCPUs (AMD EPYC, Intel Xeon).", "r²SCAN displacements of hydrogen in our DFT code, 3 runs (261 atoms): 276 to 369 s each on 16 vCPUs (Intel Xeon, Intel Xeon 6975P-C)."]}